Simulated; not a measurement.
{"formula": "Sr2CeSnO6", "space_group": "P2_1/c", "property": "electric field gradients and quadrupole couplings", "method": {"name": "r²SCAN", "program": "dft", "known_error": "In our tests on 74 crystals, 83 quadrupole couplings of various elements lay typically 10% from the measured ones, and within 25% four times in five, though small ones can be far off."}, "notes": ["The gradients are for atoms at rest. Vzz is the tensor's principal value of largest size. A coupling is the size of eQVzz/h, for the isotope's tabulated quadrupole moment Q (Stone, IAEA, INDC(NDS)-0833, 2021). A site's number counts its element's sites in the structure's order.", "Spin–orbit coupling is left out, which can move the gradients at and beside Ce and Sn. In our tests it moved some heavy elements' by next to nothing, and Bi's in Bi₂Se₃ by over half.", "The remaining notes are on the crystal's structure and ground state.", "The gap in r²SCAN is typically 20 to 30% too narrow, by our tests."], "caution": "The crystal's structure or ground state is in some doubt; see the notes after the results.", "values": {"sites": {"Sr": {"Vzz_1e21_V_per_m2": -4.92, "asymmetry": 0.22, "isotope": "87Sr", "quadrupole_coupling_size_MHz": 36.3, "highest_NQR_line_MHz": 6.03}, "Ce": {"Vzz_1e21_V_per_m2": 3.02, "asymmetry": 0.28}, "Sn": {"Vzz_1e21_V_per_m2": 1.19, "asymmetry": 0.7}, "O1": {"Vzz_1e21_V_per_m2": 4.8, "asymmetry": 0.15, "Vzz_axis": "towards a neighbouring Sn", "isotope": "17O", "quadrupole_coupling_size_MHz": 2.97, "highest_NQR_line_MHz": 0.887}, "O2": {"Vzz_1e21_V_per_m2": 4.6, "asymmetry": 0.35, "Vzz_axis": "towards a neighbouring Sn", "isotope": "17O", "quadrupole_coupling_size_MHz": 2.84, "highest_NQR_line_MHz": 0.834}, "O3": {"Vzz_1e21_V_per_m2": 4.55, "asymmetry": 0.38, "Vzz_axis": "towards a neighbouring Sn", "isotope": "17O", "quadrupole_coupling_size_MHz": 2.82, "highest_NQR_line_MHz": 0.823}}}, "structure": {"cell": {"a": 5.875, "b": 5.969, "c": 10.192, "beta": 124.92}, "sites": [["Sr", "4e", 0.2609, 0.0404, 0.7507], ["Ce", "2a", 0, 0, 0], ["Sn", "2d", 0.5, 0, 0.5], ["O", "4e", 0.1737, 0.0275, 0.2601], ["O", "4e", 0.2634, 0.7005, 0.0451], ["O", "4e", 0.3493, 0.2177, 0.0467]], "relaxed_in": "r²SCAN", "starting_structure": "a calculated one from the Alexandria database"}, "ground_state": {"method": "r²SCAN", "program": "dft", "energy_above_hull_meV_per_atom": 6, "magnetic_order": "none"}, "notes_on_the_results": {"notes": ["By Löwdin's projections, O1's p orbital along the axis of Vzz holds 1.56 electrons, and the two across it 1.71 each on average; O2's p orbital along the axis of Vzz holds 1.56 electrons, and the two across it 1.71 each on average; O3's p orbital along the axis of Vzz holds 1.56 electrons, and the two across it 1.71 each on average. These counts move charge from anions to cations, so they compare only between sites with like neighbours, and to about 0.03 electron. In our tests an imbalance of under 0.2 electron followed the gradient poorly.", "The remaining notes are on the crystal's structure and ground state.", "Learned potentials relaxed some other structures of this formula and put them higher, and DFT didn't calculate them, so one may still be lower."]}, "run_times": {"this_property": ["r²SCAN single point with electric field gradients (20 atoms, 140 k-points): 12 s on 16 vCPUs (Intel Xeon).", "r²SCAN single point (20 atoms, 140 k-points): 16 s on 16 vCPUs (Intel Xeon).", "Together these used 7.5 vCPU-minutes."]}}